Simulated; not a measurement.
{"formula": "Sr4Zr3O10", "space_group": "I4/mmm", "property": "relaxed structure and formation energy", "method": {"name": "r²SCAN", "program": "dft", "known_error": "On oxides and halides in our tests, it missed measured formation enthalpies by 0.07 eV per atom and volumes by 1% on average. Its competing phases and elements may have used one too. Put on one zero, their energies agreed within 0.13 meV per atom in nine of ten, but about one magnetic run in fifty ended in another state."}, "notes": ["The hull is built from a list of measured and predicted phases of these elements, in the same method. Most of those were relaxed by a learned potential and then loosely by DFT, which in a few left the potential's cell as it was.", "In our tests the cohesive energies of 22 transition metals missed by 0.4 eV per atom on average, and a compound carries its elements' errors in proportion.", "A label such as Sr1 counts that element's sites, in the structure's order.", "The formation energy is relative to fcc Sr (ferromagnetic in r²SCAN, unlike the real metal; the moments lower that metal by about 8 meV per Sr atom), ω-Zr (lower in r²SCAN than its usual form) and O₂ molecules.", "The gap in r²SCAN is typically 20 to 30% too narrow, by our tests."], "caution": "Some of these results are doubtful; see the notes after them.", "values": {"formation_energy_eV_per_atom": -3.479, "energy_above_hull_meV_per_atom": 40, "cohesive_energy_eV_per_atom": 6.58, "band_gap_eV": 3.82, "gap_is_direct": false, "least_direct_gap_eV": 4.04, "density_g_per_cm3": 5.19, "volume_Å3_per_atom": 14.75, "magnetic_order": "none", "dimensions_of_bonding": 3, "is_polar": false, "nearest_neighbours_Å": {"Zr–O": 2.07, "Sr–O": 2.4}, "neighbours": {"Sr1": "9 O (1 at 2.40, 4 at 2.77 and 4 at 2.94 Å)", "Sr2": "12 O (4 at 2.91, 4 at 2.93 and 4 at 2.94 Å) [SrO₁₂ cuboctahedron]", "Zr1 and Zr2": "6 O at 2.07 to 2.10 Å [ZrO₆ octahedron]", "O1, O2 and O4": "2 Zr at 2.07 to 2.10 Å (178 to 180° apart) and 4 Sr at 2.77 to 2.94 Å", "O3": "1 Zr at 2.07 Å and 5 Sr (1 at 2.40 and 4 at 2.94 Å)"}, "shortest_distances_of_other_pairs_Å": {"Sr–Zr": 3.43, "Sr–Sr": 3.93}, "lowest_mixture_of_other_formulas": [{"formula": "SrZrO3", "space_group": "Pnma", "share_of_atoms": 0.882, "formation_energy_eV_per_atom": -3.592, "structure_is_from": "the Materials Project"}, {"formula": "SrO", "space_group": "Fm-3m", "share_of_atoms": 0.118, "formation_energy_eV_per_atom": -2.976, "structure_is_from": "the Materials Project"}], "energy_above_that_mixture_meV_per_atom": 40}, "structure": {"cell": {"a": 4.142, "c": 29.234}, "sites": [["Sr", "4e", 0, 0, 0.2958], ["Sr", "4e", 0, 0, 0.4302], ["Zr", "2a", 0, 0, 0], ["Zr", "4e", 0, 0, 0.1428], ["O", "4c", 0, 0.5, 0], ["O", "4e", 0, 0, 0.071], ["O", "4e", 0, 0, 0.2138], ["O", "8g", 0, 0.5, 0.1413]], "relaxed_in": "r²SCAN", "before_relaxation": {"source": "a calculated one from the Alexandria database", "space_group": "I4/mmm", "cell": {"a": 4.194, "c": 29.518}, "sites": [["Sr", "4e", 0, 0, 0.2957], ["Sr", "4e", 0, 0, 0.4302], ["Zr", "2a", 0, 0, 0], ["Zr", "4e", 0, 0, 0.1432], ["O", "4c", 0, 0.5, 0], ["O", "4e", 0, 0, 0.0711], ["O", "4e", 0, 0, 0.2142], ["O", "8g", 0, 0.5, 0.1417]]}}, "notes_on_the_results": {"notes": ["A learned potential took the relaxation's first steps, and DFT finished it. Its relaxation looked for no distortion of lower symmetry, except any that an order of spins or orbitals brings. A separate calculation of its harmonic phonons, in the same method, gave an imaginary mode. That may mean that the crystal would distort at 0 K. These values are for the structure as given.", "Through its 9 O, Sr1 shares faces with 5 Sr and 4 Zr, edges with 4 Sr, and corners with 8 Sr and 1 Zr. Through its 12 O, Sr2 shares faces with 6 Sr and 8 Zr, and corners with 12 Sr. Through its 6 O, Zr1 shares faces with 8 Sr, and corners with 6 Zr (Zr–O–Zr 180°). Through its 6 O, Zr2 shares faces with 8 Sr, and corners with 1 Sr and 5 Zr (Zr–O–Zr 178 to 180°).", "Another structure of this formula, one from the Materials Project in space group Pbca, lies 35 meV per atom below the crystal. That structure has a formation energy of −3.515 eV per atom and 14.5 Å³ per atom, and is listed with 68 atoms in its primitive cell. On its own mesh of k-points, that structure's gap is 4.3 eV in r²SCAN.", "The relaxed crystal is itself among the listed phases, one built by analogy with a form of Sr₄Ti₃O₁₀.", "No moments survive from a start with parallel spins.", "The band gap is indirect, from the zone-boundary point k = (0.5, 0.5, 0) to Γ. The least direct gap lies at Γ. Here k is in the reciprocal axes of the conventional cell."]}, "run_times": {"relaxation_and_ground_state": ["The learned potential PET-MAD, first guess at the structure, which DFT may not use (17 atoms): 15 s on 4 vCPUs (Intel Xeon).", "r²SCAN single point, 2 runs (17 atoms): 12 s (49 k-points, spin-polarised) and 16 s (243 k-points) on 4 vCPUs (AMD EPYC).", "r²SCAN relaxation (17 atoms, 49 k-points, 5 steps): 15 s on 4 vCPUs (AMD EPYC).", "r²SCAN single point with band energies, 2 runs (17 atoms, 49 k-points): 9 s (bands at 7 k-points) and 16 s (bands at 34 k-points) on 4 vCPUs (AMD EPYC).", "Together these used 5.5 vCPU-minutes."]}}